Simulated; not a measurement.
{"formula": "HfNiAl4", "space_group": "Cmcm", "property": "relaxed structure and formation energy", "method": {"name": "r²SCAN", "program": "dft", "known_error": "On alloys and other crystals with few anions or none in our tests, it missed measured formation enthalpies by 0.05 eV per atom and volumes by 1.5% on average. Its competing phases and elements may have used any of our builds. Put on one zero, their energies agreed within 0.13 meV per atom in nine of ten, but about one magnetic run in fifty ended in another state."}, "notes": ["A learned potential took the relaxation's first steps, and DFT finished it. No distortion of lower symmetry was looked for, except any that an order of spins or orbitals brings, so the crystal may be unstable against one.", "The values with spin–orbit coupling rest on a further run, with no atom moved. All the others leave it out.", "The hull is built from a list of measured and predicted phases of these elements, in the same method. Most of those were relaxed by a learned potential and then loosely by DFT, which in a few left the potential's cell as it was.", "In our tests the cohesive energies of 22 transition metals missed by 0.4 eV per atom on average, and a compound carries its elements' errors in proportion.", "The states at the Fermi level are averaged over about 0.1 eV.", "A label such as Al1 counts that element's sites, in the structure's order.", "The formation energy is relative to hcp Hf, ferromagnetic fcc Ni and fcc Al.", "Our list of phases has no other structure of this formula, so none was compared."], "values": {"formation_energy_eV_per_atom": -0.448, "energy_above_hull_meV_per_atom": 93, "cohesive_energy_eV_per_atom": 4.68, "band_gap_eV": 0.0, "states_at_fermi_level_per_eV_per_atom": 0.29, "unenhanced_sommerfeld_coefficient_mJ_per_K2_per_mol_of_atoms": 0.69, "density_g_per_cm3": 6.12, "volume_Å3_per_atom": 15.62, "magnetic_order": "none", "formation_energy_with_spin_orbit_eV_per_atom": -0.446, "band_gap_with_spin_orbit_eV": 0.0, "states_at_fermi_level_with_spin_orbit_per_eV_per_atom": 0.29, "dimensions_of_bonding": 3, "is_polar": false, "nearest_neighbours_Å": {"Ni–Al": 2.3, "Al–Al": 2.58, "Hf–Al": 2.82}, "neighbours": {"Hf": "13 Al at 2.82 to 3.31 Å and 2 Ni at 2.98 Å", "Ni": "7 Al (1 at 2.30, 2 at 2.32 and 4 at 2.43 Å) and 2 Hf at 2.98 Å", "Al1": "8 Al (2 at 2.75, 4 at 2.76 and 2 at 3.24 Å) and 4 Hf at 3.09 Å [distorted cuboctahedron]", "Al2": "1 Ni at 2.30 Å, 8 Al (4 at 2.76 and 4 at 2.88 Å) and 3 Hf (1 at 2.82 and 2 at 3.31 Å) [distorted cuboctahedron]", "Al3": "3 Ni (1 at 2.32 and 2 at 2.43 Å), 6 Al at 2.58 to 2.88 Å and 3 Hf (2 at 2.94 and 1 at 3.15 Å)"}, "shortest_distances_of_other_pairs_Å": {"Ni–Ni": 3.84, "Hf–Hf": 3.92}, "lowest_mixture_of_other_formulas": [{"formula": "Ni2Al3", "space_group": "P-3m1", "share_of_atoms": 0.417, "formation_energy_eV_per_atom": -0.64, "structure_is_from": "the Materials Project"}, {"formula": "HfAl3", "space_group": "I4/mmm", "share_of_atoms": 0.333, "formation_energy_eV_per_atom": -0.439, "structure_is_from": "the Materials Project"}, {"formula": "HfAl2", "space_group": "P6_3/mmc", "share_of_atoms": 0.25, "formation_energy_eV_per_atom": -0.512, "structure_is_from": "the Materials Project"}], "energy_above_that_mixture_meV_per_atom": 93}, "structure": {"cell": {"a": 3.924, "b": 14.728, "c": 6.485}, "sites": [["Hf", "4c", 0, 0.381, 0.25], ["Ni", "4c", 0, 0.7287, 0.25], ["Al", "4a", 0, 0, 0], ["Al", "4c", 0, 0.5727, 0.25], ["Al", "8f", 0, 0.1856, 0.0509]], "relaxed_in": "r²SCAN", "before_relaxation": {"source": "a calculated one from the Alexandria database", "space_group": "Cmcm", "cell": {"a": 3.955, "b": 14.796, "c": 6.551}, "sites": [["Hf", "4c", 0, 0.3809, 0.25], ["Ni", "4c", 0, 0.7281, 0.25], ["Al", "4a", 0, 0, 0], ["Al", "4c", 0, 0.5713, 0.25], ["Al", "8f", 0, 0.1853, 0.0504]]}}, "notes_on_the_results": {"notes": ["No lower state came from starting with parallel or opposed spins.", "Its electrons could fill whole bands, but these overlap the next by at least 0.96 eV."]}, "run_times": {"relaxation_and_ground_state": ["The learned potential PET-OMat, first guess at the structure, which DFT may not use (12 atoms): 8 s on 4 vCPUs (AMD EPYC).", "r²SCAN single point, 9 runs (12 atoms): from 10 s to 27 s (both of those: 162 k-points, spin-polarised, light settings) on 4 vCPUs, summing to 2.0 min.", "r²SCAN single point, 4 runs (24 atoms, spin-polarised, light settings): from 10 s to 18 s (both of those: 96 k-points) on 16 vCPUs (AMD EPYC), summing to 56 s.", "r²SCAN relaxation, 2 runs (12 atoms): 8 s (480 k-points, 4 steps) and 9 s (240 k-points, 5 steps) on 16 vCPUs.", "r²SCAN single point with band energies (12 atoms, 240 k-points, bands at 217 k-points): 12 s on 16 vCPUs (Intel Xeon).", "r²SCAN single point with density of states (12 atoms, 135 k-points, 1,080-point k-mesh for the density of states): 9 s on 16 vCPUs (AMD EPYC).", "r²SCAN+SOC single point with density of states (12 atoms, 135 k-points, 1,080-point k-mesh for the density of states): 28 s on 16 vCPUs (AMD EPYC).", "Together these used 41 vCPU-minutes."]}}